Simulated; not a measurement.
{"formula": "Cd2ZnO3", "space_group": "Imm2", "property": "surface energy and band edges", "of": {"face": "(1 0 0)", "termination": "Cd2ZnO3, with Cd2ZnO3 at 1.71 Å beneath it as cut"}, "method": {"name": "r²SCAN on a slab, with HSE06 for the band edges that are marked so", "program": "dft", "known_error": "In our tests on ten faces, ionisation energies were on average 0.4 eV off in HSE06 and 0.8 in r²SCAN, and up to 1.1 and 1.7 too low (MgO), and seven faces' affinities 0.3 and 0.4 eV off on average, and up to 0.9 and 1.2; the surface energy is untested."}, "notes": ["The cut breaks 7.8 Cd–O (2.19 Å) and 3.9 Zn–O (2.00 Å) bonds per nm², for the two new faces together.", "The slab is bare and stoichiometric. A learned potential (PET-OMat) chose its cut and starting positions, from which r²SCAN relaxed it, with its middle held. A reconstruction may have been missed.", "The remaining notes are on the crystal's structure and ground state.", "The gap of an oxide of Zn, Cd, In or tetravalent Sn in r²SCAN is often half the real one."], "structure": {"cell": {"a": 3.42, "b": 10.414, "c": 4.924}, "sites": [["Cd", "4d", 0, 0.3369, 0], ["Zn", "2a", 0, 0, 0.0044], ["O", "2b", 0, 0.5, 0.7157], ["O", "4d", 0, 0.1548, 0.7773]], "relaxed_in": "r²SCAN", "starting_structure": "a calculated one from the Alexandria database", "slab": {"atoms": 54, "thickness_A": 15.4, "surface_cell": {"a": 4.92, "b": 10.41, "gamma": 90.0}}}, "values": {"surface_energy_J_per_m2": 0.92, "ionisation_energy_eV": 5.79, "electron_affinity_eV": 5.56, "ionisation_energy_hse06_eV": 6.47, "electron_affinity_hse06_eV": 5.21, "gap_at_face_eV": 0.23, "tensile_surface_stress_averaged_over_directions_N_per_m": -0.6, "outer_atoms_move_out_from_slab_middle_A": {"Zn": -0.38, "O": {"least": -0.13, "greatest": 0.05}, "Cd": -0.14}}, "ground_state": {"method": "r²SCAN", "program": "dft", "energy_above_hull_meV_per_atom": 77, "magnetic_order": "none"}, "run_times": {"this_property": ["The learned potential PET-OMat, first guess at the structure, which DFT may not use (6 atoms): 13 s on 4 vCPUs (Intel Xeon).", "The learned potential PET-OMat, screening and relaxations of candidate slabs, 4 runs (at most 128 atoms): from 30 s (1 face) to 6.1 min (14 faces) on 16 vCPUs, summing to 9.5 min.", "r²SCAN relaxation in a fixed cell (36 atoms, 15 k-points, cell with vacuum, 4 steps): 1.9 min on 4 vCPUs (Intel Xeon 6975P-C).", "r²SCAN relaxation in a fixed cell, 7 runs (cell with vacuum): from 12 s (18 atoms, 35 k-points, 3 steps) to 2.7 min (84 atoms, 12 k-points, 5 steps) on 16 vCPUs (AMD EPYC), summing to 9.0 min.", "r²SCAN single point, 10 runs: from 10 s (6 atoms, 360 k-points) to 2.1 min (24 atoms, 54 k-points, cell with vacuum) on 4 vCPUs, summing to 10 min.", "r²SCAN single point, 11 runs: from 29 s (60 atoms, 6 k-points, cell with vacuum) to 5.2 min (84 atoms, 54 k-points, cell with vacuum) on 16 vCPUs, summing to 19 min.", "r²SCAN single point with band energies, 4 runs (cell with vacuum): from 37 s (24 atoms, 54 k-points, bands at 37 k-points) to 3.9 min (84 atoms, 20 k-points, bands at 17 k-points) on 16 vCPUs (AMD EPYC), summing to 8.3 min.", "r²SCAN single point with band energies (6 atoms, 243 k-points, bands at 1 k-point): 16 s on 4 vCPUs (AMD EPYC).", "HSE06 single point (6 atoms, 243 k-points): 19 s on 16 vCPUs (AMD EPYC).", "HSE06 single point, 3 runs (cell with vacuum): from 2.3 min (18 atoms, 20 k-points) to 36 min (60 atoms, 6 k-points) on 16 vCPUs (AMD EPYC), summing to 54 min.", "HSE06 single point, unfinished (60 atoms, 8 k-points, cell with vacuum): 5.0 h on 16 vCPUs (AMD EPYC).", "Together these used 108 vCPU-hours.", "These runs were for 5 cuts of its faces together."]}}